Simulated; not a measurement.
{"formula": "K2NpW3O12", "space_group": "R-3m", "property": "orbital make-up of the electronic states", "method": {"name": "r²SCAN+U (U = 1 eV on Np and 3 eV on W), with Löwdin's projections of the states", "program": "dft", "known_error": "We haven't tested it with a U on an f shell, and without a U another choice of orbitals often changes a share by 10 to 60% of itself, and typically moves a centre by 0.1 eV, or by 0.3 for an early metal's d and 0.7 for a metal's p."}, "notes": ["The DFT code projects the states on free atoms' orbitals, made orthogonal by Löwdin's method, and our own script averages over energy, so counts and shares are approximate.", "A shell's centre is the mean energy of the middle 80% of its filled states, over all its element's atoms, and its marks are the means around their 10% and 90% points. Its count includes its share of the bonds, so a formally empty shell has one too.", "What a shell has below the lowest energy that is counted, as in the 2s bands of N, O and F, is left out, so its count can be short.", "Energies are from the valence-band top, and states are counted down to −12 eV, or −17 for K 3p. A shell may have gaps between its marks, so its centre is a mean and needn't be a level. Weight in a distant band can pull a mark far out, and the centre too.", "The U lowers the filled states of the shell that it acts on and raises the empty ones, so these figures depend on its size.", "In reality the 5f states of Np are much changed by spin–orbit coupling and by correlation, which are left out, so their figures are only a rough guide.", "The shares of the highest filled and the lowest empty state are means over any states that are degenerate with them. Those within 0.3 eV can differ, since a flatter band nearby can outweigh that state.", "The rest of the states lies in shells that aren't named, such as most elements' outer s, or in no orbital, as between the atoms. Most metals' empty p shells aren't projected on, so their neighbours' counts and shares take in part of that weight.", "The d shell of Np is wide enough to take in part of the neighbours' states, so its weight in the filled states can be too high.", "These states are calculated without spin–orbit coupling, which would split W 5d.", "The remaining notes are on the crystal's structure and ground state.", "The ground state's moments on neptunium are the spins alone, without the orbital moments that spin–orbit coupling brings. The real moments on neptunium, and their order, may be quite different, or they may vanish.", "With spin–orbit coupling a gap in r²SCAN+U is usually too narrow, so it needn't be nearer the real one than the gap without.", "r²SCAN+U can choose the wrong magnetic order, or give one to a crystal that really has none."], "caution": "The crystal's structure or ground state is in some doubt; see the notes after the results.", "values": {"filled_shells": {"K 3p": {"electrons_per_atom": 6.0, "centre_eV": -13.24, "lower_mark_eV": -13.3, "upper_mark_eV": -13.2}, "Np 6d": {"electrons_per_atom": 1.4, "centre_eV": -3.89, "lower_mark_eV": -5.8, "upper_mark_eV": -2.1}, "Np 5f": {"electrons_per_atom": 3.7, "centre_eV": -0.71, "lower_mark_eV": -3.2, "upper_mark_eV": 0.0}, "W 5d": {"electrons_per_atom": 2.9, "centre_eV": -5.31, "lower_mark_eV": -7.2, "upper_mark_eV": -3.3}, "O 2p": {"electrons_per_atom": 4.8, "centre_eV": -3.43, "lower_mark_eV": -6.1, "upper_mark_eV": -1.7}}, "shares_within_0.3_eV_of_the_valence_band_top_percent": {"Np 5f": 79, "O 2p": 17, "W 5d": 3, "the rest": 1}, "shares_within_0.3_eV_of_the_conduction_band_bottom_percent": {"W 5d": 60, "O 2p": 19, "Np 5f": 17, "Np 6d": 1, "the rest": 3}, "shares_of_the_highest_filled_state_percent": {"Np 5f": 78, "O 2p": 19, "W 5d": 1, "the rest": 1}, "shares_of_the_lowest_empty_state_percent": {"W 5d": 54, "Np 5f": 32, "O 2p": 12, "the rest": 3}}, "structure": {"cell": {"a": 7.383, "c": 18.81}, "sites": [["K", "6c", 0, 0, 0.3373], ["Np", "3a", 0, 0, 0], ["W", "9d", 0.5, 0, 0.5], ["O", "18h", 0.1204, 0.8796, 0.1788], ["O", "18h", 0.1433, 0.8567, 0.9325]], "relaxed_in": "r²SCAN+U (U = 1 eV on Np and 3 eV on W)", "starting_structure": "a calculated one from the Alexandria database"}, "ground_state": {"method": "r²SCAN+U", "program": "dft", "energy_above_hull_meV_per_atom": 67, "magnetic_order": "antiferromagnetic"}, "notes_on_the_results": {"notes": ["The highest energy at which K 3p holds most of the states is −13.16 eV, and the next band begins 5.20 eV above that.", "The remaining notes are on the crystal's structure and ground state.", "The spins lie 7.4 Å or more apart and hardly couple, so they would be paramagnetic at all but the lowest temperatures.", "The electrons with a U may settle in several states, and this is the lowest that a search found in this cell.", "The ground state's band edges weren't searched for again with spin–orbit coupling, so its gap with that may be too wide."]}, "run_times": {"this_property": ["r²SCAN+U single point with density of states (36 atoms, 4×4×4 k-mesh, 9×9×9 k-mesh for the density of states, spin-polarised): 2.7 min on 16 vCPUs (Intel Xeon)."]}}